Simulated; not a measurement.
{"formula": "LuAl2", "space_group": "Fd-3m", "property": "relaxed structure and ground state", "method": {"name": "BEEF-vdW", "program": "VASP 6.6.1", "in_general": "The crystal is relaxed with density functional theory in VASP, a plane-wave PAW code, using BEEF-vdW, a nonlocal van der Waals functional that was trained on molecules, solids and surfaces, with spin. DFT starts from a learned potential's guess (PET-MAD or PET-OMat) where that lies near the starting structure, and from the starting structure too where the guess goes far. A few collinear magnetic orders are tried wherever a moment survives, and the relaxation keeps the starting symmetry unless such an order lowers it. All this is at 0 K, for perfectly ordered crystals, without zero-point energy, spin–orbit coupling or a Hubbard U. VASP gives the energies, forces and stresses, and our own optimiser moves the atoms and the cell, with the stress corrected for the finite cutoff."}, "values": {"volume_Å3_per_atom": 19.31, "density_g_per_cm3": 6.56, "formation_energy_eV_per_atom": -0.48, "band_gap_eV": 0.0, "magnetic_order": "none"}, "structure": {"origin_choice": 2, "cell": {"a": 7.739}, "sites": [["Lu", "8a", 0.125, 0.125, 0.125], ["Al", "16d", 0.5, 0.5, 0.5]], "relaxed_in": "BEEF-vdW", "starting_structure": "a calculated one from the Materials Project", "before_relaxation": {"space_group": "Fd-3m", "origin_choice": 2, "cell": {"a": 7.712}, "sites": [["Lu", "8a", 0.125, 0.125, 0.125], ["Al", "16d", 0.5, 0.5, 0.5]]}}, "notes_on_the_results": {"notes": ["Relaxed LuAl₂: space group Fd-3m, 6 atoms in the primitive cell, 19.31 Å³ per atom, 6.56 g/cm³", "Neighbours: Lu has 12 Al at 3.21 Å and 4 Lu at 3.35 Å. Al has 6 Al at 2.74 Å and 6 Lu at 3.21 Å [icosahedron].", "Formation energy: −0.480 eV per atom, from hcp Lu (space group P6_3/mmc) and fcc Al (space group Fm-3m).", "Magnetism: no moments. No lower state came from starting with parallel spins.", "Band gap (BEEF-vdW): none, so it is a metal. The density of states at the Fermi level, averaged over about 0.1 eV, is 0.63 per eV per atom."]}, "run_times": {"this_calculation": ["VASP, BEEF-vdW single point, 4 runs (6 atoms): from 17 s (4×4×4 k-mesh, spin-polarised, light settings) to 28 s (6×6×6 k-mesh, spin-polarised, light settings) on 16 vCPUs, summing to 82 s.", "The learned potential PET-OMat, finite-difference Hessian to precondition DFT's relaxation (6 atoms): 10 s on 4 vCPUs (AMD EPYC).", "VASP, BEEF-vdW relaxation (6 atoms, 6×6×6 k-mesh, 3 steps): 77 s on 16 vCPUs (AMD EPYC).", "VASP, BEEF-vdW single point with band energies (6 atoms, 7×7×7 k-mesh, bands at 45 k-points): 44 s on 16 vCPUs (AMD EPYC).", "Together these used 55 vCPU-minutes."]}}